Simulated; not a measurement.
{"material": "monolayer PtSe₂ on Cd(0001)", "family": "contacts to monolayer semiconductors", "design": {"channel": "PtSe2", "contact": "Cd", "face": null}, "system": "monolayer PtSe₂ on Cd(0001)", "channel": "PtSe₂", "contact": "Cd", "contact_structure": "hcp", "contact_face": "(0001)", "method": "One unstrained sheet on a slab of the contact, relaxed in r²SCAN+rVV10 by our DFT code, with 0.1 eV of Gaussian smearing, from a structure that the learned potential PET-MAD had chosen and relaxed. The Fermi level and the electrostatic potential are from r²SCAN+rVV10 single points in our DFT code. The work of separation is from r²SCAN+rVV10 single points on the whole and its two parts, in our DFT code. The free sheet's HSE06 band edges, from our DFT code, with corrections for spin–orbit coupling and the k-mesh from r²SCAN+rVV10 in VASP 6.6.1 (our patched build), are placed by the electrostatic potential at the sheet's innermost atoms. The values are the cells' weighted mean. The sheet can shift the work function even of this contact's underside, so that is taken from a single point on each bare slab, with the contact's atoms left in place, in r²SCAN+rVV10 in our DFT code. The change in the vacuum level is counted from that bare underside too, so it includes any change that the sheet makes by moving the contact's top atoms.", "check_against_measurements": {"summary": "Against published spectra of 18 monolayers on clean conductors (such as those of Bruix et al.), hole barriers were 0.20 eV off (root mean square, and 0.64 at worst), and the change from one channel to another 0.13 eV off, while three monolayer transistors' electron barriers (Xing et al. and Liu et al.) were 0.16 to 0.63 eV under the calculated ones. The change from one contact to another is much less sure: in those spectra it was 0.23 eV off, no better than predicting no change (0.20), and in devices, mostly of thicker flakes that were calculated as one sheet, it was 0.34 eV off against 0.42, a gain that rests on one laboratory's series, with only 5 of 14 large calculated changes measured at half their size or more. One more measured contact gave no result, as its relaxation didn't settle. A later comparison, with one spectrum each of MoSSe, WSSe, PtTe₂, phosphorene, arsenene and PbI₂ (such as that of Sakano et al.), was worse: their hole barriers were 0.38 eV off (0.73 for phosphorene), and a change of channel 0.41 eV, against 0.73 for predicting none. Beyond those, only the dichalcogenides of Mo and W, PtSe₂, InSe and GaSe were compared. The other properties, the metallic compounds and most of the other contacts weren't.", "properties": {"electron barrier": {"bar": "missed, with an error of 0.23 eV in a change of contact in spectra, against 0.20 for predicting no change, though it met the bar in devices and, over all the spectra, for a change of channel", "least_change_taken_as_resolved": "0.45 eV"}, "hole barrier": {"bar": "missed, with an error of 0.23 eV in a change of contact in spectra, against 0.20 for predicting no change, though it met the bar in devices and, over all the spectra, for a change of channel", "least_change_taken_as_resolved": "0.45 eV"}}, "failed": {"a barrier's change between two contacts, against spectra": "an error in a change of 0.23 eV, against a bar of 0.40 and 0.20 for predicting no change, though it beat that against devices"}}, "limits": "This is an ideal, clean and static contact to an undoped sheet, unlike a metal that is evaporated straight onto one. The free sheet's edges are moved rigidly, which leaves out the contact's screening of the gap and the mixing of their states. Barriers read from transistors can be far lower. Only pure Fe, Co and Ni have spin, and no charge density wave is looked for, though a contact's free top layer can relax into one. A thin slab's work function and the change in its vacuum level swing with its thickness, and the sheet can settle differently on each slab. Here the two slabs' changes are 0.07 eV apart (1.9% of the work function).", "definitions": "The electron barrier is the sheet's conduction edge less the Fermi level, and the hole barrier the Fermi level less its valence edge. The spacing is between the two facing planes of atoms. The work of separation parts the two without letting either relax.", "free_sheet": {"structure": "1T", "lattice_A": [3.684, 3.684], "ionisation_energy_eV": 5.874, "electron_affinity_eV": 4.133}, "values": {"electron_barrier_eV": 0.554, "hole_barrier_eV": 1.187, "work_function_of_slab_underside_eV": 3.869, "vacuum_level_change_on_adding_sheet_eV": 0.767, "rigid_work_of_separation_J_per_m2": 0.567, "spacing_between_outer_planes_A": 3.022}, "cells": [{"contact_thickness": "4 planes", "contact_strains": [-0.0065, -0.0065], "area_A2": 141.08, "weight": 0.5, "values": {"electron_barrier_eV": 0.576, "hole_barrier_eV": 1.165, "work_function_of_slab_underside_eV": 3.862, "vacuum_level_change_on_adding_sheet_eV": 0.804, "rigid_work_of_separation_J_per_m2": 0.556, "spacing_between_outer_planes_A": 3.05}, "largest_force_eV_per_A": 0.014, "structure_from_learned_potential": {"cell_A": [[0.0, 12.763, 0.0], [-11.053, -6.382, 0.0], [0.0, 0.0, 28.623]], "symbols": ["Pt", "Se", "Se", "Pt", "Se", "Se", "Pt", "Se", "Se", "Pt", "Se", "Se", "Pt", "Se", "Se", "Pt", "Se", "Se", "Pt", "Se", "Se", "Pt", "Se", "Se", "Pt", "Se", "Se", "Pt", "Se", "Se", "Pt", "Se", "Se", "Pt", "Se", "Se", "Cd", "Cd", "Cd", "Cd", "Cd", "Cd", "Cd", "Cd", "Cd", "Cd", "Cd", "Cd", "Cd", "Cd", "Cd", "Cd", "Cd", "Cd", "Cd", "Cd", "Cd", "Cd", "Cd", "Cd", "Cd", "Cd", "Cd", "Cd", "Cd", "Cd", "Cd", "Cd", "Cd", "Cd", "Cd", "Cd", "Cd", "Cd", "Cd", "Cd", "Cd", "Cd", "Cd", "Cd", "Cd", "Cd", "Cd", "Cd", "Cd", "Cd", "Cd", "Cd", "Cd", "Cd", "Cd", "Cd", "Cd", "Cd", "Cd", "Cd", "Cd", "Cd", "Cd", "Cd", "Cd", "Cd", "Cd", "Cd", "Cd", "Cd", "Cd", "Cd", "Cd", "Cd", "Cd", "Cd"], "positions_A": [[-13.421, 3.143, 20.286], [-13.424, 5.299, 21.576], [-11.602, 4.186, 18.928], [-9.74, 3.137, 20.238], [-9.74, 5.277, 21.558], [-7.912, 4.198, 18.877], [-11.582, 6.34, 20.212], [-11.569, 8.46, 21.553], [-9.738, 7.394, 18.87], [-13.419, 9.528, 20.228], [-13.42, 11.63, 21.616], [-11.577, 10.617, 18.921], [-7.899, 6.322, 20.208], [-7.897, 8.449, 21.552], [-6.026, 7.379, 18.917], [-9.724, 9.52, 20.208], [-9.706, 11.634, 21.576], [-7.883, 10.577, 18.876], [-11.572, 12.712, 20.285], [-11.565, 14.848, 21.623], [-9.764, 13.777, 18.925], [-4.211, 6.326, 20.278], [-4.226, 8.461, 21.617], [-2.364, 7.395, 18.986], [-6.044, 9.515, 20.229], [-6.045, 11.653, 21.549], [-4.192, 10.559, 18.92], [-7.883, 12.706, 20.207], [-7.885, 14.832, 21.552], [-6.053, 13.774, 18.862], [-4.207, 12.721, 20.204], [-4.218, 14.839, 21.546], [-2.364, 13.787, 18.875], [-6.059, 15.898, 20.201], [-6.076, 18.011, 21.57], [-4.195, 16.992, 18.914], [-9.888, -3.682, 15.744], [-6.968, -3.341, 15.776], [-8.726, -1.001, 15.842], [-10.468, 1.346, 16.002], [-5.808, -0.657, 15.768], [-7.559, 1.683, 15.788], [-9.304, 4.031, 15.802], [-2.898, -0.323, 15.847], [-4.655, 2.028, 15.756], [-6.396, 4.382, 15.794], [-8.139, 6.731, 15.76], [0.006, 0.008, 15.762], [-1.749, 2.368, 15.765], [-3.497, 4.713, 16.001], [-5.24, 7.073, 16.006], [-0.584, 5.037, 16.013], [-2.325, 7.4, 16.056], [-4.064, 9.759, 16.007], [-1.15, 10.09, 16.022], [-10.084, -2.015, 12.869], [-7.175, -1.679, 12.869], [-8.92, 0.672, 12.869], [-10.666, 3.023, 12.869], [-6.012, 1.008, 12.869], [-7.757, 3.359, 12.869], [-9.502, 5.71, 12.869], [-3.103, 1.344, 12.869], [-4.848, 3.695, 12.869], [-6.593, 6.046, 12.869], [-8.338, -4.366, 12.869], [-0.194, 1.679, 12.869], [-1.939, 4.03, 12.869], [-3.684, 6.382, 12.869], [-5.43, 8.733, 12.869], [-0.776, 6.718, 12.869], [-2.521, 9.069, 12.869], [-4.266, -1.344, 12.869], [-1.357, 11.756, 12.869], [-9.89, -3.695, 9.942], [-6.981, -3.359, 9.942], [-8.726, -1.008, 9.942], [-10.472, 1.344, 9.942], [-5.818, -0.672, 9.942], [-7.563, 1.679, 9.942], [-9.308, 4.03, 9.942], [-2.909, -0.336, 9.942], [-4.654, 2.015, 9.942], [-6.399, 4.366, 9.942], [-8.145, 6.718, 9.942], [0.0, 0.0, 9.942], [-1.745, 2.351, 9.942], [-3.49, 4.702, 9.942], [-5.236, 7.053, 9.942], [-0.582, 5.038, 9.942], [-2.327, 7.389, 9.942], [-4.072, 9.74, 9.942], [-1.164, 10.076, 9.942], [-10.084, -2.015, 7.0], [-7.175, -1.679, 7.0], [-8.92, 0.672, 7.0], [-10.666, 3.023, 7.0], [-6.012, 1.008, 7.0], [-7.757, 3.359, 7.0], [-9.502, 5.71, 7.0], [-3.103, 1.344, 7.0], [-4.848, 3.695, 7.0], [-6.593, 6.046, 7.0], [-8.338, -4.366, 7.0], [-0.194, 1.679, 7.0], [-1.939, 4.03, 7.0], [-3.684, 6.382, 7.0], [-5.43, 8.733, 7.0], [-0.776, 6.718, 7.0], [-2.521, 9.069, 7.0], [-4.266, -1.344, 7.0], [-1.357, 11.756, 7.0]]}, "structure_after_dft": {"cell_A": [[0.0, 12.763, 0.0], [-11.053, -6.382, 0.0], [0.0, 0.0, 28.623]], "symbols": ["Pt", "Se", "Se", "Pt", "Se", "Se", "Pt", "Se", "Se", "Pt", "Se", "Se", "Pt", "Se", "Se", "Pt", "Se", "Se", "Pt", "Se", "Se", "Pt", "Se", "Se", "Pt", "Se", "Se", "Pt", "Se", "Se", "Pt", "Se", "Se", "Pt", "Se", "Se", "Cd", "Cd", "Cd", "Cd", "Cd", "Cd", "Cd", "Cd", "Cd", "Cd", "Cd", "Cd", "Cd", "Cd", "Cd", "Cd", "Cd", "Cd", "Cd", "Cd", "Cd", "Cd", "Cd", "Cd", "Cd", "Cd", "Cd", "Cd", "Cd", "Cd", "Cd", "Cd", "Cd", "Cd", "Cd", "Cd", "Cd", "Cd", "Cd", "Cd", "Cd", "Cd", "Cd", "Cd", "Cd", "Cd", "Cd", "Cd", "Cd", "Cd", "Cd", "Cd", "Cd", "Cd", "Cd", "Cd", "Cd", "Cd", "Cd", "Cd", "Cd", "Cd", "Cd", "Cd", "Cd", "Cd", "Cd", "Cd", "Cd", "Cd", "Cd", "Cd", "Cd", "Cd", "Cd", "Cd"], "positions_A": [[-13.423, 3.142, 20.19], [-13.424, 5.294, 21.475], [-11.601, 4.186, 18.828], [-9.741, 3.138, 20.146], [-9.738, 5.278, 21.456], [-7.907, 4.196, 18.782], [-11.582, 6.339, 20.121], [-11.568, 8.456, 21.456], [-9.738, 7.394, 18.772], [-13.419, 9.525, 20.142], [-13.419, 11.632, 21.515], [-11.58, 10.614, 18.825], [-7.899, 6.323, 20.115], [-7.9, 8.448, 21.453], [-6.025, 7.382, 18.819], [-9.728, 9.52, 20.119], [-9.71, 11.636, 21.476], [-7.885, 10.579, 18.782], [-11.574, 12.712, 20.19], [-11.566, 14.85, 21.519], [-9.763, 13.777, 18.827], [-4.211, 6.326, 20.184], [-4.226, 8.461, 21.514], [-2.365, 7.394, 18.884], [-6.048, 9.517, 20.14], [-6.051, 11.654, 21.452], [-4.195, 10.56, 18.822], [-7.887, 12.708, 20.119], [-7.886, 14.835, 21.454], [-6.052, 13.774, 18.767], [-4.209, 12.718, 20.118], [-4.216, 14.835, 21.451], [-2.365, 13.786, 18.782], [-6.058, 15.898, 20.116], [-6.074, 18.014, 21.47], [-4.193, 16.988, 18.819], [-9.895, -3.693, 15.649], [-6.989, -3.352, 15.699], [-8.739, -1.0, 15.698], [-10.467, 1.353, 15.9], [-5.824, -0.671, 15.669], [-7.562, 1.689, 15.66], [-9.298, 4.04, 15.725], [-2.906, -0.35, 15.683], [-4.648, 2.013, 15.668], [-6.387, 4.378, 15.696], [-8.139, 6.726, 15.631], [0.005, -0.004, 15.654], [-1.743, 2.342, 15.709], [-3.484, 4.699, 15.885], [-5.238, 7.06, 15.88], [-0.581, 5.035, 15.888], [-2.325, 7.392, 15.941], [-4.08, 9.742, 15.894], [-1.158, 10.08, 15.895], [-10.084, -2.015, 12.828], [-7.175, -1.679, 12.828], [-8.92, 0.672, 12.828], [-10.666, 3.023, 12.828], [-6.012, 1.008, 12.828], [-7.757, 3.359, 12.828], [-9.502, 5.71, 12.828], [-3.103, 1.344, 12.828], [-4.848, 3.695, 12.828], [-6.593, 6.046, 12.828], [-8.338, -4.366, 12.828], [-0.194, 1.679, 12.828], [-1.939, 4.03, 12.828], [-3.684, 6.382, 12.828], [-5.43, 8.733, 12.828], [-0.776, 6.718, 12.828], [-2.521, 9.069, 12.828], [-4.266, -1.344, 12.828], [-1.357, 11.756, 12.828], [-9.89, -3.695, 10.056], [-6.981, -3.359, 10.056], [-8.726, -1.008, 10.056], [-10.472, 1.344, 10.056], [-5.818, -0.672, 10.056], [-7.563, 1.679, 10.056], [-9.308, 4.03, 10.056], [-2.909, -0.336, 10.056], [-4.654, 2.015, 10.056], [-6.399, 4.366, 10.056], [-8.145, 6.718, 10.056], [0.0, 0.0, 10.056], [-1.745, 2.351, 10.056], [-3.49, 4.702, 10.056], [-5.236, 7.053, 10.056], [-0.582, 5.038, 10.056], [-2.327, 7.389, 10.056], [-4.072, 9.74, 10.056], [-1.164, 10.076, 10.056], [-10.084, -2.015, 7.219], [-7.175, -1.679, 7.219], [-8.92, 0.672, 7.219], [-10.666, 3.023, 7.219], [-6.012, 1.008, 7.219], [-7.757, 3.359, 7.219], [-9.502, 5.71, 7.219], [-3.103, 1.344, 7.219], [-4.848, 3.695, 7.219], [-6.593, 6.046, 7.219], [-8.338, -4.366, 7.219], [-0.194, 1.679, 7.219], [-1.939, 4.03, 7.219], [-3.684, 6.382, 7.219], [-5.43, 8.733, 7.219], [-0.776, 6.718, 7.219], [-2.521, 9.069, 7.219], [-4.266, -1.344, 7.219], [-1.357, 11.756, 7.219]]}}, {"contact_thickness": "5 planes", "contact_strains": [-0.0065, -0.0065], "area_A2": 141.08, "weight": 0.5, "values": {"electron_barrier_eV": 0.532, "hole_barrier_eV": 1.209, "work_function_of_slab_underside_eV": 3.877, "vacuum_level_change_on_adding_sheet_eV": 0.73, "rigid_work_of_separation_J_per_m2": 0.579, "spacing_between_outer_planes_A": 2.994}, "largest_force_eV_per_A": 0.004, "structure_from_learned_potential": {"cell_A": [[0.0, 12.763, 0.0], [-11.053, -6.382, 0.0], [0.0, 0.0, 31.575]], "symbols": ["Pt", "Se", "Se", "Pt", "Se", "Se", "Pt", "Se", "Se", "Pt", "Se", "Se", "Pt", "Se", "Se", "Pt", "Se", "Se", "Pt", "Se", "Se", "Pt", "Se", "Se", "Pt", "Se", "Se", "Pt", "Se", "Se", "Pt", "Se", "Se", "Pt", "Se", "Se", "Cd", "Cd", "Cd", "Cd", "Cd", "Cd", "Cd", "Cd", "Cd", "Cd", "Cd", "Cd", "Cd", "Cd", "Cd", "Cd", "Cd", "Cd", "Cd", "Cd", "Cd", "Cd", "Cd", "Cd", "Cd", "Cd", "Cd", "Cd", "Cd", "Cd", "Cd", "Cd", "Cd", "Cd", "Cd", "Cd", "Cd", "Cd", "Cd", "Cd", "Cd", "Cd", "Cd", "Cd", "Cd", "Cd", "Cd", "Cd", "Cd", "Cd", "Cd", "Cd", "Cd", "Cd", "Cd", "Cd", "Cd", "Cd", "Cd", "Cd", "Cd", "Cd", "Cd", "Cd", "Cd", "Cd", "Cd", "Cd", "Cd", "Cd", "Cd", "Cd", "Cd", "Cd", "Cd", "Cd", "Cd", "Cd", "Cd", "Cd", "Cd", "Cd", "Cd", "Cd", "Cd", "Cd", "Cd", "Cd", "Cd", "Cd", "Cd", "Cd", "Cd", "Cd", "Cd"], "positions_A": [[-13.407, 3.146, 23.236], [-13.41, 5.3, 24.528], [-11.589, 4.189, 21.878], [-9.728, 3.14, 23.189], [-9.728, 5.278, 24.51], [-7.897, 4.201, 21.83], [-11.568, 6.343, 23.164], [-11.554, 8.462, 24.507], [-9.723, 7.397, 21.824], [-13.405, 9.532, 23.182], [-13.404, 11.634, 24.57], [-11.563, 10.62, 21.875], [-7.885, 6.324, 23.163], [-7.882, 8.451, 24.507], [-6.012, 7.381, 21.872], [-9.71, 9.524, 23.163], [-9.692, 11.637, 24.53], [-7.868, 10.579, 21.83], [-11.558, 12.715, 23.237], [-11.552, 14.851, 24.576], [-9.75, 13.779, 21.876], [-4.196, 6.328, 23.232], [-4.21, 8.464, 24.571], [-2.35, 7.397, 21.937], [-6.029, 9.518, 23.184], [-6.031, 11.656, 24.502], [-4.178, 10.561, 21.872], [-7.87, 12.708, 23.16], [-7.873, 14.835, 24.504], [-6.039, 13.777, 21.816], [-4.193, 12.724, 23.157], [-4.203, 14.842, 24.499], [-2.35, 13.792, 21.828], [-6.046, 15.901, 23.156], [-6.061, 18.013, 24.525], [-4.181, 16.994, 21.869], [-9.887, -3.683, 18.708], [-6.967, -3.342, 18.738], [-8.725, -1.002, 18.802], [-10.467, 1.343, 18.956], [-5.808, -0.658, 18.73], [-7.558, 1.682, 18.749], [-9.303, 4.028, 18.76], [-2.899, -0.325, 18.807], [-4.655, 2.026, 18.722], [-6.396, 4.38, 18.761], [-8.139, 6.729, 18.721], [0.006, 0.007, 18.722], [-1.75, 2.366, 18.727], [-3.497, 4.712, 18.959], [-5.24, 7.072, 18.971], [-0.583, 5.034, 18.974], [-2.325, 7.398, 19.011], [-4.063, 9.758, 18.961], [-1.149, 10.088, 18.976], [-10.084, -2.015, 15.832], [-7.175, -1.679, 15.832], [-8.92, 0.672, 15.832], [-10.666, 3.023, 15.832], [-6.012, 1.008, 15.832], [-7.757, 3.359, 15.832], [-9.502, 5.71, 15.832], [-3.103, 1.344, 15.832], [-4.848, 3.695, 15.832], [-6.593, 6.046, 15.832], [-8.338, -4.366, 15.832], [-0.194, 1.679, 15.832], [-1.939, 4.03, 15.832], [-3.684, 6.382, 15.832], [-5.43, 8.733, 15.832], [-0.776, 6.718, 15.832], [-2.521, 9.069, 15.832], [-4.266, -1.344, 15.832], [-1.357, 11.756, 15.832], [-9.89, -3.695, 12.884], [-6.981, -3.359, 12.884], [-8.726, -1.008, 12.884], [-10.472, 1.344, 12.884], [-5.818, -0.672, 12.884], [-7.563, 1.679, 12.884], [-9.308, 4.03, 12.884], [-2.909, -0.336, 12.884], [-4.654, 2.015, 12.884], [-6.399, 4.366, 12.884], [-8.145, 6.718, 12.884], [0.0, 0.0, 12.884], [-1.745, 2.351, 12.884], [-3.49, 4.702, 12.884], [-5.236, 7.053, 12.884], [-0.582, 5.038, 12.884], [-2.327, 7.389, 12.884], [-4.072, 9.74, 12.884], [-1.164, 10.076, 12.884], [-10.084, -2.015, 9.949], [-7.175, -1.679, 9.949], [-8.92, 0.672, 9.949], [-10.666, 3.023, 9.949], [-6.012, 1.008, 9.949], [-7.757, 3.359, 9.949], [-9.502, 5.71, 9.949], [-3.103, 1.344, 9.949], [-4.848, 3.695, 9.949], [-6.593, 6.046, 9.949], [-8.338, -4.366, 9.949], [-0.194, 1.679, 9.949], [-1.939, 4.03, 9.949], [-3.684, 6.382, 9.949], [-5.43, 8.733, 9.949], [-0.776, 6.718, 9.949], [-2.521, 9.069, 9.949], [-4.266, -1.344, 9.949], [-1.357, 11.756, 9.949], [-9.89, -3.695, 7.0], [-6.981, -3.359, 7.0], [-8.726, -1.008, 7.0], [-10.472, 1.344, 7.0], [-5.818, -0.672, 7.0], [-7.563, 1.679, 7.0], [-9.308, 4.03, 7.0], [-2.909, -0.336, 7.0], [-4.654, 2.015, 7.0], [-6.399, 4.366, 7.0], [-8.145, 6.718, 7.0], [0.0, 0.0, 7.0], [-1.745, 2.351, 7.0], [-3.49, 4.702, 7.0], [-5.236, 7.053, 7.0], [-0.582, 5.038, 7.0], [-2.327, 7.389, 7.0], [-4.072, 9.74, 7.0], [-1.164, 10.076, 7.0]]}, "structure_after_dft": {"cell_A": [[0.0, 12.763, 0.0], [-11.053, -6.382, 0.0], [0.0, 0.0, 31.575]], "symbols": ["Pt", "Se", "Se", "Pt", "Se", "Se", "Pt", "Se", "Se", "Pt", "Se", "Se", "Pt", "Se", "Se", "Pt", "Se", "Se", "Pt", "Se", "Se", "Pt", "Se", "Se", "Pt", "Se", "Se", "Pt", "Se", "Se", "Pt", "Se", "Se", "Pt", "Se", "Se", "Cd", "Cd", "Cd", "Cd", "Cd", "Cd", "Cd", "Cd", "Cd", "Cd", "Cd", "Cd", "Cd", "Cd", "Cd", "Cd", "Cd", "Cd", "Cd", "Cd", "Cd", "Cd", "Cd", "Cd", "Cd", "Cd", "Cd", "Cd", "Cd", "Cd", "Cd", "Cd", "Cd", "Cd", "Cd", "Cd", "Cd", "Cd", "Cd", "Cd", "Cd", "Cd", "Cd", "Cd", "Cd", "Cd", "Cd", "Cd", "Cd", "Cd", "Cd", "Cd", "Cd", "Cd", "Cd", "Cd", "Cd", "Cd", "Cd", "Cd", "Cd", "Cd", "Cd", "Cd", "Cd", "Cd", "Cd", "Cd", "Cd", "Cd", "Cd", "Cd", "Cd", "Cd", "Cd", "Cd", "Cd", "Cd", "Cd", "Cd", "Cd", "Cd", "Cd", "Cd", "Cd", "Cd", "Cd", "Cd", "Cd", "Cd", "Cd", "Cd", "Cd", "Cd", "Cd"], "positions_A": [[-13.407, 3.146, 23.037], [-13.408, 5.301, 24.317], [-11.587, 4.188, 21.669], [-9.725, 3.142, 22.989], [-9.723, 5.283, 24.297], [-7.892, 4.2, 21.619], [-11.566, 6.343, 22.96], [-11.551, 8.459, 24.296], [-9.721, 7.398, 21.608], [-13.404, 9.53, 22.986], [-13.403, 11.633, 24.363], [-11.566, 10.62, 21.669], [-7.884, 6.327, 22.957], [-7.885, 8.452, 24.295], [-6.007, 7.385, 21.664], [-9.711, 9.524, 22.959], [-9.692, 11.638, 24.319], [-7.868, 10.582, 21.619], [-11.558, 12.716, 23.039], [-11.549, 14.855, 24.366], [-9.75, 13.78, 21.67], [-4.195, 6.33, 23.034], [-4.212, 8.466, 24.361], [-2.35, 7.397, 21.733], [-6.032, 9.521, 22.984], [-6.036, 11.659, 24.293], [-4.178, 10.562, 21.665], [-7.871, 12.712, 22.961], [-7.869, 14.839, 24.295], [-6.037, 13.779, 21.604], [-4.194, 12.723, 22.958], [-4.201, 14.838, 24.293], [-2.35, 13.792, 21.619], [-6.042, 15.902, 22.958], [-6.062, 18.016, 24.315], [-4.178, 16.994, 21.664], [-9.897, -3.696, 18.559], [-6.989, -3.355, 18.609], [-8.738, -1.004, 18.605], [-10.471, 1.348, 18.771], [-5.822, -0.674, 18.575], [-7.563, 1.684, 18.585], [-9.301, 4.035, 18.624], [-2.907, -0.347, 18.599], [-4.65, 2.013, 18.577], [-6.39, 4.375, 18.59], [-8.142, 6.723, 18.554], [0.004, -0.006, 18.558], [-1.745, 2.342, 18.616], [-3.487, 4.699, 18.768], [-5.238, 7.058, 18.763], [-0.585, 5.034, 18.769], [-2.327, 7.389, 18.805], [-4.077, 9.739, 18.768], [-1.159, 10.076, 18.768], [-10.084, -2.015, 15.743], [-7.175, -1.679, 15.743], [-8.92, 0.672, 15.743], [-10.666, 3.023, 15.743], [-6.012, 1.008, 15.743], [-7.757, 3.359, 15.743], [-9.502, 5.71, 15.743], [-3.103, 1.344, 15.743], [-4.848, 3.695, 15.743], [-6.593, 6.046, 15.743], [-8.338, -4.366, 15.743], [-0.194, 1.679, 15.743], [-1.939, 4.03, 15.743], [-3.684, 6.382, 15.743], [-5.43, 8.733, 15.743], [-0.776, 6.718, 15.743], [-2.521, 9.069, 15.743], [-4.266, -1.344, 15.743], [-1.357, 11.756, 15.743], [-9.89, -3.695, 12.948], [-6.981, -3.359, 12.948], [-8.726, -1.008, 12.948], [-10.472, 1.344, 12.948], [-5.818, -0.672, 12.948], [-7.563, 1.679, 12.948], [-9.308, 4.03, 12.948], [-2.909, -0.336, 12.948], [-4.654, 2.015, 12.948], [-6.399, 4.366, 12.948], [-8.145, 6.718, 12.948], [0.0, 0.0, 12.948], [-1.745, 2.351, 12.948], [-3.49, 4.702, 12.948], [-5.236, 7.053, 12.948], [-0.582, 5.038, 12.948], [-2.327, 7.389, 12.948], [-4.072, 9.74, 12.948], [-1.164, 10.076, 12.948], [-10.084, -2.015, 10.187], [-7.175, -1.679, 10.187], [-8.92, 0.672, 10.187], [-10.666, 3.023, 10.187], [-6.012, 1.008, 10.187], [-7.757, 3.359, 10.187], [-9.502, 5.71, 10.187], [-3.103, 1.344, 10.187], [-4.848, 3.695, 10.187], [-6.593, 6.046, 10.187], [-8.338, -4.366, 10.187], [-0.194, 1.679, 10.187], [-1.939, 4.03, 10.187], [-3.684, 6.382, 10.187], [-5.43, 8.733, 10.187], [-0.776, 6.718, 10.187], [-2.521, 9.069, 10.187], [-4.266, -1.344, 10.187], [-1.357, 11.756, 10.187], [-9.89, -3.695, 7.354], [-6.981, -3.359, 7.354], [-8.726, -1.008, 7.354], [-10.472, 1.344, 7.354], [-5.818, -0.672, 7.354], [-7.563, 1.679, 7.354], [-9.308, 4.03, 7.354], [-2.909, -0.336, 7.354], [-4.654, 2.015, 7.354], [-6.399, 4.366, 7.354], [-8.145, 6.718, 7.354], [0.0, 0.0, 7.354], [-1.745, 2.351, 7.354], [-3.49, 4.702, 7.354], [-5.236, 7.053, 7.354], [-0.582, 5.038, 7.354], [-2.327, 7.389, 7.354], [-4.072, 9.74, 7.354], [-1.164, 10.076, 7.354]]}}], "run_times": ["starting structure from the learned potential PET-MAD, 2 runs (112 to 131 atoms): 73 to 87 s each on 16 vCPUs (AMD EPYC).", "r²SCAN+rVV10 relaxation in our DFT code, 2 runs (112 to 131 atoms): 809 to 1,263 s each on 60 vCPUs (AMD EPYC).", "r²SCAN+rVV10 single point in our DFT code, 2 runs (112 to 131 atoms): 487 to 768 s each on 60 vCPUs (AMD EPYC).", "r²SCAN+rVV10 single points on the whole and its two parts in our DFT code, 2 runs (112 to 131 atoms): 403 to 531 s each on 60 vCPUs (AMD EPYC).", "single point in r²SCAN+rVV10, in our DFT code, 2 runs (76 to 95 atoms): 91 to 184 s each on 16 vCPUs (AMD EPYC)."]}